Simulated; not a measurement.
{"formula": "SrCu2Si2", "space_group": "I4/mmm", "property": "electron–phonon coupling and superconductivity", "method": {"name": "Harmonic phonons and their coupling to the electrons by linear response in r²SCAN, without spin–orbit coupling, and then the isotropic Eliashberg equations, with an assumed μ* of 0.13, the conventional value (arXiv:cond-mat/9604124), which we take at the phonons' root mean square energy", "program": "dft", "known_error": "In our tests on 39 superconductors it gave 0.3 to 5.5 times the measured transition temperature, and typically 1.3 times, on 20 its λ was typically 1.5 times the value inferred from experiment, and a few metals that hardly superconduct, or don't, got transitions of up to 12 K."}, "notes": ["The mesh of phonons stands for a supercell 12 Å wide. The electrons' smearing of 0.4 eV, with which the phonons were calculated, can hide a weak charge-density wave. For the sums over the Fermi surface, the phonons and their coupling were interpolated onto a much denser mesh.", "A transition temperature of zero means that none was found down to 0.1 K."], "values": {"electron_phonon_coupling_lambda": 0.3, "lambda_by_the_element_that_moves": {"Sr": 0.04, "Cu": 0.12, "Si": 0.14}, "three_lowest_branches_share_of_lambda_percent": 32, "most_strongly_coupled_share_of_the_zone_that_gives_half_of_lambda_percent": 45, "superconducting_temperature_K": 0.0, "superconducting_temperature_at_other_mu_star_K": {"0.10": 0, "0.16": 0}, "superconducting_temperature_anisotropic_K": 0.0, "sommerfeld_coefficient_with_phonon_enhancement_mJ_per_K2_per_mol_of_formula_units": 4.7, "states_of_both_spins_at_fermi_level_per_eV_per_atom": 0.31, "plasma_energy_eV": 5.8, "root_mean_square_fermi_speed_1e6_m_per_s": 0.85, "coupling_weighted_logarithmic_mean_phonon_energy_meV": 20, "coupling_weighted_root_mean_square_phonon_energy_meV": 26, "lambda_times_mean_square_phonon_energy_meV2": 210, "phonon_energy_below_which_half_of_lambda_lies_meV": 19, "highest_phonon_energy_meV": 41}, "structure": {"cell": {"a": 4.177, "c": 9.884}, "sites": [["Sr", "2a", 0, 0, 0], ["Cu", "4d", 0, 0.5, 0.25], ["Si", "4e", 0, 0, 0.3755]], "relaxed_in": "r²SCAN", "starting_structure": "a measured one from the Crystallography Open Database"}, "ground_state": {"method": "r²SCAN", "program": "dft", "energy_above_hull_meV_per_atom": 16, "magnetic_order": "none"}, "notes_on_the_results": {"notes": ["With an eighth of the points on the mesh for the Fermi surface, λ comes out within 1%. The full mesh's density of states is within 3% of the converged one. The phonons' own mesh wasn't refined. At q = (0.5, 0, 0.5) in the reciprocal axes of the cell that is given, where a distortion would double the primitive cell, the phonons are merely interpolated, so an instability there could be missed."]}, "run_times": {"this_property": ["r²SCAN single point, 2 runs (5 atoms): 6 s (128 k-points) and 12 s (1,125 k-points) on 4 vCPUs (Intel Xeon).", "r²SCAN relaxation (5 atoms, 512 k-points, 2 steps): 14 s on 4 vCPUs (Intel Xeon).", "r²SCAN DFPT electron–phonon coupling with its ground state, Boltzmann resistivity and Eliashberg equations (5 atoms, 432 k-points, 16-point q-mesh, 8,192-point fine k- and q-mesh): 85 min on 16 vCPUs (Intel Xeon).", "Together these used 23 vCPU-hours."]}}